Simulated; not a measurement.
{"formula": "CoNiIr2", "space_group": "C2/m", "property": "plasma frequency and Fermi velocity", "method": {"name": "r²SCAN", "program": "The DFT code and BoltzTraP2 26.3.1", "known_error": "In our tests on 28 metals, its plasma frequencies missed the measured ones by 13% in the median and were mostly too high, most of all in the magnets Fe and FeSn, at 1.7 and 2.6 times the measured."}, "notes": ["BoltzTraP2 interpolated the bands from 8971 irreducible k-points. The sums over the Fermi surface are at 300 K, without spin–orbit coupling. The plasma frequency is Drude's, unscreened. All electrons are taken to have one mean free path λ, which isn't calculated. Correlations that make electrons heavier are left out.", "These are the figures of the magnetic order that is given, and can change much with that order.", "The remaining notes are on the crystal's structure and ground state.", "r²SCAN puts the magnetic metals Cr, Fe and Co too low in energy beside many of their compounds, so one that has been made can seem unstable, most of all where that element is among its competing phases.", "r²SCAN can give a metal moments that are too large, or that the real one lacks, and can choose the wrong order."], "values": {"plasma_frequency_eV": 6.8, "rms_fermi_velocity_1e5_m_per_s": 4.84, "resistivity_times_mean_free_path_1e-16_ohm_m2": 5.9, "lowest_plasma_frequency_eV": 5.61, "highest_plasma_frequency_eV": 7.57, "resistivity_times_mean_free_path_along_best_axis_1e-16_ohm_m2": 5.01, "resistivity_times_mean_free_path_along_worst_axis_1e-16_ohm_m2": 7.14, "spin_polarisation_of_current_percent": 17}, "structure": {"cell": {"a": 8.524, "b": 2.648, "c": 4.611, "beta": 100.16}, "sites": [["Co", "2a", 0, 0, 0], ["Ni", "2d", 0, 0.5, 0.5], ["Ir", "4i", 0.2513, 0, 0.7493]], "relaxed_in": "r²SCAN", "starting_structure": "a calculated one from the Alexandria database"}, "ground_state": {"method": "r²SCAN", "program": "dft", "energy_above_hull_meV_per_atom": 38, "magnetic_order": "ferromagnetic"}, "notes_on_the_results": {"notes": ["The plasma frequency is 7.57 eV along b, 7.08 at 3° from c and 5.61 at 3° from the normal to the bc plane, with a root mean square of 6.80.", "The resistivity times λ is 5.01 × 10⁻¹⁶ Ω m² along b, 5.92 at 3° from the normal to the ab plane and 7.14 at 3° from a, with a harmonic mean of 5.90.", "The mean plasma frequency is 5.20 eV for the majority spin and 4.38 eV for the minority spin, which add in squares. In these sums the two spins have 0.42 and 0.55 states per eV and atom, with root-mean-square velocities of 5.65 and 4.13 × 10⁵ m/s. With one relaxation time, the current's spin polarisation is 17%, in favour of the majority spin."]}, "run_times": {"this_property": ["r²SCAN single point with band energies, 21 runs (4 atoms, 4,752 k-points, spin-polarised): from 16 s (bands at 320 k-points) to 51 s (bands at 515 k-points) on 16 vCPUs, summing to 11 min.", "BoltzTraP2, band interpolation and Boltzmann transport, 3 runs (4 atoms, 15 bands): from 25 s (414 irreducible k-points) to 65 s (3,007 irreducible k-points) on 4 vCPUs (Intel Xeon), summing to 2.0 min.", "BoltzTraP2, band interpolation and Boltzmann transport (4 atoms, 15 bands, 8,971 irreducible k-points): 3.7 min on 32 vCPUs (AMD EPYC).", "Together these used 4.9 vCPU-hours."]}}